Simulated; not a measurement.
{"formula": "MgC2O4·2H2O", "space_group": "Fddd", "property": "band gap", "method": {"name": "HSE06, without phonons or spin–orbit coupling, but for the values that name the coupling", "program": "dft"}, "notes": ["HSE06's band edges were sought on its k-mesh, at points where the ground state's bands lie at or near their edges, and where its own levels pointed to a narrower gap. So a place that symmetry doesn't fix is usually taken from those bands, and is only rough.", "Coordinates of k are in the reciprocal axes of the conventional cell."], "structure": {"origin_choice": 2, "cell": {"a": 5.388, "b": 12.239, "c": 15.294}, "sites": [["Mg", "8a", 0.125, 0.125, 0.125], ["H", "32h", 0.1054, 0.3366, 0.0728], ["C", "16g", 0.125, 0.125, 0.574], ["O", "16f", 0.125, 0.2915, 0.125], ["O", "32h", 0.0828, 0.3723, 0.7872]], "relaxed_in": "r²SCAN+rVV10", "starting_structure": "a measured one from the Crystallography Open Database"}, "values": {"band_gap_eV": 5.62, "gap_type": "indirect", "valence_top_at": "near k = (0.58, 0, 0)", "conduction_bottom_at": "Γ", "least_direct_gap_eV": 5.79, "least_direct_gap_at": "near k = (0.33, 1, 1)", "band_gap_with_spin_orbit_eV": 5.62}, "ground_state": {"method": "r²SCAN+rVV10", "program": "dft", "energy_above_hull_meV_per_atom": 40, "band_gap_eV": 4.26, "magnetic_order": "none"}, "notes_on_the_results": {"notes": ["Spin–orbit coupling doesn't change the gap in r²SCAN on this structure, and so is taken not to change HSE06's."], "on_the_method": {"known_error": "In our tests on crystals other than halides to which it gave 4 to 6 eV, HSE06 missed 14 measured band gaps by 0.4 eV on average, nearly always too narrow, and 28 edges of absorption by as much, either way."}}, "run_times": {"this_property": ["HSE06 single point with band energies (26 atoms, 24 k-points, bands at 1 k-point): 17 s on 16 vCPUs (AMD EPYC).", "r²SCAN single point (26 atoms, 45 k-points): 7 s on 4 vCPUs (AMD EPYC).", "r²SCAN single point (26 atoms, 160 k-points): 6 s on 16 vCPUs (AMD EPYC).", "r²SCAN single point with band energies (26 atoms, 45 k-points, bands at 59 k-points): 8 s on 16 vCPUs (AMD EPYC).", "r²SCAN single point with band energies, 2 runs (26 atoms, 45 k-points): 8 s (bands at 10 k-points) and 9 s (bands at 12 k-points) on 4 vCPUs (AMD EPYC).", "r²SCAN+SOC single point with band energies (26 atoms, 45 k-points, with a search for the band edges over many further k-points): 12 s on 16 vCPUs (AMD EPYC).", "Together these used 13 vCPU-minutes.", "Of these, the runs added for a study of the band edges with spin–orbit coupling (methods run: r²SCAN, r²SCAN+SOC) used 8.5 vCPU-minutes.", "A calculation may also rest on runs that weren't added for it."]}}